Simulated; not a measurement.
{"formula": "RhIr2Pt2", "space_group": "C2/m", "property": "Bader charges", "method": {"name": "r²SCAN, with Bader's analysis of the density", "program": "our DFT code", "known_error": "In our tests on over 100 crystals, our DFT code's and VASP's mean charges of an element differed by 0.01 e in the median, and by about 0.3 e at most, in perchlorates, where our DFT code's match a calculation with all the electrons."}, "notes": ["A Bader charge is not an oxidation state: in a salt it's usually smaller, and in an alloy it also counts how the atoms share the space.", "Our own script averages the atoms' charges, and gives any maximum of the density on a bond between two like atoms of a non-metal or metalloid to those atoms.", "Electrons between the atoms, as in an electride, count as an atom's unless the density has a maximum there.", "The values leave out spin–orbit coupling."], "structure": {"cell": {"a": 8.655, "b": 3.869, "c": 6.124, "beta": 134.96}, "sites": [["Rh", "2a", 0, 0, 0], ["Ir", "4i", 0.1992, 0, 0.5943], ["Pt", "4i", 0.4014, 0, 0.2004]], "relaxed_in": "r²SCAN", "starting_structure": "a calculated one from the Alexandria database"}, "values": {"mean_charges_e": {"Rh": 0.2, "Ir": 0.05, "Pt": -0.15}, "mean_basin_volumes_Å3": {"Rh": 13.0, "Ir": 14.8, "Pt": 15.0}}, "ground_state": {"method": "r²SCAN", "program": "our DFT code", "energy_above_hull_meV_per_atom": 53, "magnetic_order": "none"}, "run_times": {"this_property": ["Our DFT code, r²SCAN single point with Bader charges (5 atoms, 1,215 k-points): 15 s on 4 vCPUs (AMD EPYC)."]}}